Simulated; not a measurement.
{"formula": "Sr2CaPd2", "space_group": "P4/mbm", "property": "Bader charges", "method": {"name": "r²SCAN, with Bader's analysis of the density", "program": "our DFT code", "known_error": "In our tests on over 100 crystals, our DFT code's and VASP's mean charges of an element differed by 0.01 e in the median, and by about 0.3 e at most, in perchlorates, where our DFT code's match a calculation with all the electrons."}, "notes": ["A Bader charge is not an oxidation state: in a salt it's usually smaller, and in an alloy it also counts how the atoms share the space.", "Our own script averages the atoms' charges, and gives any maximum of the density on a bond between two like atoms of a non-metal or metalloid to those atoms.", "Electrons between the atoms, as in an electride, count as an atom's unless the density has a maximum there."], "values": {"mean_charges_e": {"Sr": 1.24, "Ca": 0.81, "Pd": -1.65}, "mean_basin_volumes_Å3": {"Sr": 21.4, "Ca": 24.9, "Pd": 37.5}}, "structure": {"cell": {"a": 8.019, "c": 4.435}, "sites": [["Sr", "4g", 0.1645, 0.6645, 0], ["Ca", "2b", 0, 0, 0.5], ["Pd", "4h", 0.3748, 0.8748, 0.5]], "relaxed_in": "r²SCAN", "starting_structure": "a calculated one from the Open Quantum Materials Database"}, "ground_state": {"method": "r²SCAN", "program": "our DFT code", "energy_above_hull_meV_per_atom": 39, "magnetic_order": "none"}, "run_times": {"this_property": ["Our DFT code, r²SCAN single point with Bader charges (10 atoms, 300 k-points): 29 s on 4 vCPUs (AMD EPYC)."]}}